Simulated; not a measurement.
{"formula": "Pd8AuBi2", "space_group": "Imm2", "property": "Mössbauer parameters", "of": {"nucleus": "197Au"}, "method": {"name": "r²SCAN", "program": "dft", "known_error": "Those of linear gold(I) were 11 to 38% too small, and those of square-planar gold(III) up to 1.9 mm/s off, most of all where the measured one is near zero."}, "notes": ["Spin–orbit coupling is left out, which can move the gradients at and beside Au and Bi. In our tests it moved some heavy elements' by next to nothing, and Bi's in Bi₂Se₃ by over half.", "Where the asymmetry is near 1, the signs and Vzz's axis say little."], "values": {"sites": {"Au": {"isomer_shift_mm_per_s": null, "quadrupole_splitting_mm_per_s": -0.88, "Vzz_1e21_V_per_m2": -7.53, "asymmetry": 0.81, "Vzz_axis": "along b"}}}, "structure": {"cell": {"a": 4.408, "b": 12.781, "c": 6.773}, "sites": [["Pd", "2a", 0, 0, 0], ["Pd", "2b", 0, 0.5, 0.2104], ["Pd", "4d", 0, 0.1556, 0.7066], ["Pd", "4d", 0, 0.1929, 0.2189], ["Pd", "4d", 0, 0.3523, 0.9354], ["Au", "2a", 0, 0, 0.4203], ["Bi", "4d", 0, 0.3483, 0.4945]], "relaxed_in": "r²SCAN", "starting_structure": "a calculated one from the Alexandria database"}, "ground_state": {"method": "r²SCAN", "program": "dft", "energy_above_hull_meV_per_atom": 60, "magnetic_order": "none"}, "notes_on_the_results": {"notes": ["The parameters are for atoms at rest. Velocities are for the γ ray of 77.3 keV. The splitting has the sign of eQVzz, for the ground level's tabulated quadrupole moment Q of +547 mb (Stone, IAEA, INDC(NDS)-0833, 2021).", "At Au the isomer shift comes out as +0.83 mm/s.", "By Löwdin's projections in the DFT code, Au's d orbitals hold 9.76 electrons, and dxy + dx²−y² − (dxz + dyz)/2 − dz² is +0.02, with z along the axis of Vzz. These counts move charge from anions to cations, so they compare only between sites with like neighbours, and to about 0.03 electron. A positive imbalance makes Vzz more positive, but uneven p orbitals, which aren't counted, often outweigh it.", "The isomer shift is against a source in Pt, from the density at the nucleus by a straight line that is fitted to the measured shifts of 12 sites. It misses those by nearly a fifth of their range, so the shift isn't given as a value.", "The remaining notes are on the crystal's structure and ground state.", "Another structure of this formula, one from Alexandria in space group C2/m, lies 26 meV per atom below the crystal."]}, "run_times": {"this_property": ["r²SCAN single point with electric field gradients (11 atoms, 1,024 k-points): 2.4 min on 4 vCPUs (Intel Xeon).", "r²SCAN single point with electric field gradients on a coarser k-mesh as a check (11 atoms, 480 k-points): 42 s on 4 vCPUs (Intel Xeon).", "r²SCAN single point (11 atoms, 480 k-points): 2.2 min on 4 vCPUs (Intel Xeon).", "Together these used 21 vCPU-minutes."]}}